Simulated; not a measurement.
{"formula": "Ba2In3Ga", "space_group": "Cm", "property": "relaxed structure and formation energy", "method": {"name": "r²SCAN", "program": "dft", "known_error": "On alloys and other crystals with few anions or none in our tests, it missed measured formation enthalpies by 0.05 eV per atom and volumes by 1.5% on average. Its competing phases and elements may have used any of our builds. Put on one zero, their energies agreed within 0.13 meV per atom in nine of ten, but about one magnetic run in fifty ended in another state."}, "notes": ["A learned potential took the relaxation's first steps, and DFT finished it. No distortion of lower symmetry was looked for, except any that an order of spins or orbitals brings, so the crystal may be unstable against one.", "The hull is built from a list of measured and predicted phases of these elements, in the same method. Most of those were relaxed by a learned potential and then loosely by DFT, which in a few left the potential's cell as it was.", "The states at the Fermi level are averaged over about 0.1 eV.", "A label such as Ba1 counts that element's sites, in the structure's order.", "The formation energy is relative to bcc Ba, tetragonal In and α-Ga.", "Our list of phases has no other structure of this formula, so none was compared."], "values": {"formation_energy_eV_per_atom": -0.613, "energy_above_hull_meV_per_atom": 22, "cohesive_energy_eV_per_atom": 2.96, "band_gap_eV": 0.0, "states_at_fermi_level_per_eV_per_atom": 0.18, "unenhanced_sommerfeld_coefficient_mJ_per_K2_per_mol_of_atoms": 0.43, "density_g_per_cm3": 6.16, "volume_Å3_per_atom": 30.96, "magnetic_order": "none", "dimensions_of_bonding": 3, "is_polar": true, "nearest_neighbours_Å": {"In–Ga": 2.86, "Ba–In": 3.48}, "neighbours": {"Ba1": "9 In at 3.48 to 3.89 Å, 3 Ga (2 at 3.48 and 1 at 3.69 Å) and 4 Ba (2 at 4.25, 1 at 4.32 and 1 at 4.36 Å)", "Ba2": "9 In at 3.49 to 3.90 Å, 3 Ga (1 at 3.58 and 2 at 3.91 Å) and 4 Ba (2 at 4.25, 1 at 4.32 and 1 at 4.36 Å)", "In1": "1 Ga at 2.86 Å, 3 In (2 at 3.04 and 1 at 3.13 Å) and 6 Ba at 3.49 to 3.81 Å", "In2": "1 Ga at 2.99 Å, 3 In (1 at 3.03 and 2 at 3.04 Å) and 6 Ba at 3.48 to 3.90 Å", "In3": "2 Ga at 2.97 Å, 2 In at 3.03 and 3.13 Å and 6 Ba at 3.51 to 3.89 Å", "Ga": "4 In (1 at 2.86, 2 at 2.97 and 1 at 2.99 Å) and 6 Ba at 3.48 to 3.91 Å"}, "lowest_mixture_of_other_formulas": [{"formula": "BaIn2", "space_group": "Imma", "share_of_atoms": 0.75, "formation_energy_eV_per_atom": -0.655, "structure_is_from": "the Materials Project"}, {"formula": "BaGa2", "space_group": "P6/mmm", "share_of_atoms": 0.25, "formation_energy_eV_per_atom": -0.577, "structure_is_from": "the Materials Project"}], "energy_above_that_mixture_meV_per_atom": 22}, "structure": {"cell": {"a": 11.943, "b": 5.184, "c": 8.413, "beta": 134.51}, "sites": [["Ba", "2a", 0, 0, 0], ["Ba", "2a", 0.4983, 0, 0.3987], ["In", "2a", 0.1876, 0, 0.7876], ["In", "2a", 0.6755, 0, 0.964], ["In", "2a", 0.8205, 0, 0.4374], ["Ga", "2a", 0.3249, 0, 0.6135]], "relaxed_in": "r²SCAN", "before_relaxation": {"source": "a calculated one from the Alexandria database", "space_group": "Cm", "cell": {"a": 12.038, "b": 5.245, "c": 8.505, "beta": 134.75}, "sites": [["Ba", "2a", 0, 0, 0], ["Ba", "2a", 0.4983, 0, 0.3996], ["In", "2a", 0.1893, 0, 0.7904], ["In", "2a", 0.6768, 0, 0.9653], ["In", "2a", 0.8192, 0, 0.4373], ["Ga", "2a", 0.3236, 0, 0.6113]]}}, "notes_on_the_results": {"notes": ["The relaxed crystal is itself among the listed phases, one from Alexandria.", "No moments survive from a start with parallel spins.", "Its electrons could fill whole bands, but these overlap the next by at least 0.85 eV."]}, "run_times": {"relaxation_and_ground_state": ["The learned potential PET-MAD, first guess at the structure, which DFT may not use (6 atoms): 13 s on 4 vCPUs (Intel Xeon).", "r²SCAN single point, 4 runs (6 atoms): from 11 s (45 k-points, spin-polarised) to 34 s (500 k-points) on 4 vCPUs, summing to 82 s.", "r²SCAN relaxation (6 atoms, 245 k-points, 4 steps): 12 s on 16 vCPUs (AMD EPYC).", "r²SCAN single point with band energies (6 atoms, 256 k-points, bands at 362 k-points): 15 s on 16 vCPUs (AMD EPYC).", "Together these used 14 vCPU-minutes."]}}